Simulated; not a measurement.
{"material": "amorphous Si₉₂Ba₈ oxynitride with 66% N", "family": "silicate glasses and oxynitrides", "design": {"base": "Si", "second": "Ba", "second_percent": 8, "third": null, "third_percent": 0, "fourth": null, "fourth_percent": 0, "nitrogen": 66}, "nominal_atomic_percent": {"Ba": 3.27, "N": 38.99, "O": 20.09, "Si": 37.65}, "method": "One cell of this glass, which learned potentials quenched from the melt and DFT then relaxed. One cell's values scatter about the glass's. Springs kept the hot anions from pairing. So fast a quench leaves more disorder than a real glass has, and the composition may really crystallise or unmix. VASP then calculated the cells in r²SCAN+rVV10 at one k-point, without spin. A cell counts as relaxed if no force is over 0.15 eV/Å. A learned potential proposes how the ions follow a strain or a field, and directions in which it slides are pinned. That can leave one cell's modulus a fifth too high. The moduli are Voigt's averages, an upper bound. Neighbours are counted within 1.32 times the cation's usual distance to its three nearest anions, and their means are over the cations. The mean bond length averages each kind of bond's median. The formation energy is from the elements' crystals and molecules, whose runs had their own cutoff and k-meshes, with no correction. The electrons' responses are plain r²SCAN's. The spectrum is of independent electrons on a finer mesh, with the empty bands raised by HSE06's shift. Tauc's line is fitted where α is 30,000 to 200,000 per cm, and no gap is given where it ends well below the cells' lowest transitions. The index is at 633 nm, from ε∞ in a finite field, with that spectrum's dispersion.", "check_against_measurements": {"summary": "Against measurements on dense films and bulk glasses of oxides and oxynitrides, this method's mean error, and its root-mean-square error in a change, were: density 1% low and 5% (45 cases); Young's modulus 18% low and 21% (29 cases); index 1% high and 3% (34 cases); dielectric constant κ 3% low and 37% (76 cases); Tauc gap 13% low and 23% (31 cases, and 1 with no value). Over amorphous materials of all sorts, they were 1% high and 2% for 50 bond lengths, and 1% high and 13% for 53 coordination numbers. No formation energy or thermal conductivity was compared.", "properties": {"density": {"bar": "met", "least_change_taken_as_resolved": "12%"}, "Young's modulus": {"bar": "missed, with an error in a change of 21% (23% among films), against a bar of 11% and 64% for predicting no change", "least_change_taken_as_resolved": "26%"}, "refractive index": {"bar": "missed, with an error in a change of 4.1% among films, against a bar of 3.5% and 19% for predicting no change", "least_change_taken_as_resolved": "7%"}, "dielectric constant κ": {"bar": "missed, with an error in a change of 37% (45% among films), against a bar of 15% and 90% for predicting no change", "least_change_taken_as_resolved": "45%"}, "Tauc gap": {"bar": "missed, with an error in a change of 23%, against a bar of 9% and 39% for predicting no change", "least_change_taken_as_resolved": "26%"}, "mean bond length": {"bar": "missed, with an error in a change of 2.7% among films, against a bar of 2% and 22% for predicting no change", "least_change_taken_as_resolved": "4%"}, "mean coordination number": {"bar": "missed, with an error in a change of 13% (15% among films), against a bar of 10% and 69% for predicting no change", "least_change_taken_as_resolved": "17%"}}}, "atoms_in_the_cell": {"Ba": 4, "N": 40, "O": 20, "Si": 38}, "density_g_per_cm3": 3.07, "youngs_modulus_gpa": 137.759, "mean_coordination": 4.238, "mean_bond_length_angstrom": 1.903, "formation_energy_ev_per_atom": -1.662, "static_dielectric_constant": 8.143, "refractive_index": 1.834, "tauc_gap_ev": 4.417, "bulk_modulus_gpa": 93.265, "shear_modulus_gpa": 54.936, "electronic_dielectric_constant": 3.278, "hse06_gap_between_levels_at_gamma_ev": 3.992, "failures": [], "structure_from_the_learned_potential": {"cubic_cell_side_angstrom": 11.068, "positions_angstrom": {"Ba": [[4.983, 10.442, 5.913], [9.502, 8.167, 8.9], [5.511, 3.446, 1.552], [3.787, 6.185, 8.372]], "N": [[2.442, 10.715, 1.041], [1.173, 4.927, 2.169], [2.8, 4.701, 4.315], [6.575, 8.039, 5.543], [10.434, 7.613, 3.88], [1.585, 0.552, 5.864], [9.484, 5.72, 2.135], [10.672, 1.958, 7.643], [7.868, 7.917, 2.663], [3.289, 10.283, 3.818], [7.274, 3.892, 6.1], [9.217, 8.238, 6.379], [8.575, 3.628, 8.739], [8.813, 1.776, 0.034], [1.093, 0.864, 3.192], [9.432, 0.827, 2.79], [6.929, 10.167, 3.565], [1.285, 3.83, 10.525], [3.691, 7.831, 5.988], [1.976, 7.228, 3.662], [1.5, 6.515, 9.706], [6.682, 1.94, 9.962], [0.996, 8.83, 5.857], [2.444, 2.485, 1.155], [5.785, 4.014, 8.084], [5.233, 7.6, 3.555], [7.727, 4.459, 0.211], [10.661, 3.1, 1.712], [4.164, 3.345, 10.122], [9.927, 10.195, 4.534], [8.331, 6.112, 4.775], [8.763, 11.007, 9.073], [0.194, 0.681, 0.679], [8.938, 3.635, 3.721], [7.437, 10.119, 0.597], [0.259, 9.518, 2.214], [2.808, 10.274, 7.813], [1.664, 3.296, 6.037], [0.663, 9.143, 10.417], [7.653, 6.25, 7.627]], "O": [[3.277, 1.868, 4.171], [9.719, 4.199, 6.362], [0.853, 7.246, 1.287], [3.836, 5.892, 2.0], [4.621, 1.271, 8.315], [10.187, 5.598, 10.576], [1.521, 6.182, 6.168], [4.515, 3.106, 5.856], [8.322, 7.256, 0.152], [0.085, 4.61, 8.339], [10.572, 1.988, 5.006], [11.062, 4.841, 4.355], [4.992, 10.42, 1.695], [8.089, 1.148, 4.897], [5.837, 7.641, 0.931], [3.436, 8.418, 1.629], [2.279, 1.427, 9.562], [11.053, 10.427, 7.726], [5.146, 5.627, 5.845], [6.677, 1.377, 2.051]], "Si": [[5.042, 7.177, 5.252], [8.002, 3.108, 10.332], [10.36, 8.656, 5.272], [9.021, 6.819, 3.343], [1.396, 10.195, 6.847], [2.131, 7.579, 5.388], [2.449, 5.692, 2.954], [7.977, 7.122, 6.197], [0.627, 7.922, 2.771], [1.303, 4.833, 5.281], [5.33, 2.655, 9.131], [10.049, 0.501, 8.254], [1.129, 3.652, 1.151], [8.57, 4.48, 5.167], [8.426, 10.878, 4.007], [0.613, 1.944, 6.158], [7.468, 4.591, 7.78], [0.51, 5.149, 9.805], [7.843, 0.52, 10.402], [3.112, 3.212, 5.043], [9.237, 2.064, 4.132], [1.102, 7.633, 10.827], [10.45, 4.437, 2.838], [10.005, 3.587, 7.831], [8.863, 5.654, 0.518], [9.952, 1.626, 1.232], [2.659, 2.793, 10.487], [7.387, 8.29, 1.019], [2.346, 0.504, 4.267], [0.815, 10.132, 0.666], [5.645, 4.139, 6.33], [3.503, 9.983, 2.161], [6.499, 10.893, 1.942], [1.667, 1.056, 1.571], [3.192, 0.563, 8.59], [4.604, 7.367, 1.999], [6.724, 8.432, 3.829], [10.842, 10.824, 3.202]]}}, "structure_relaxed_by_dft": {"cubic_cell_side_angstrom": 11.054, "positions_angstrom": {"Ba": [[5.005, 10.473, 5.891], [9.53, 8.118, 8.879], [5.496, 3.468, 1.544], [3.724, 6.139, 8.319]], "N": [[2.452, 10.715, 1.04], [1.168, 4.926, 2.176], [2.794, 4.696, 4.313], [6.561, 8.037, 5.538], [10.424, 7.604, 3.874], [1.596, 0.542, 5.871], [9.466, 5.714, 2.127], [10.646, 1.945, 7.642], [7.854, 7.91, 2.66], [3.284, 10.264, 3.812], [7.268, 3.901, 6.094], [9.203, 8.241, 6.368], [8.556, 3.623, 8.725], [8.797, 1.762, 0.031], [1.096, 0.87, 3.197], [9.428, 0.837, 2.785], [6.927, 10.159, 3.561], [1.294, 3.842, 10.509], [3.687, 7.824, 5.995], [1.977, 7.221, 3.663], [1.462, 6.521, 9.671], [6.67, 1.924, 9.942], [0.994, 8.815, 5.851], [2.449, 2.497, 1.157], [5.777, 4.007, 8.076], [5.22, 7.59, 3.546], [7.699, 4.454, 0.202], [10.651, 3.103, 1.703], [4.155, 3.335, 10.101], [9.916, 10.182, 4.521], [8.322, 6.112, 4.767], [8.733, 10.956, 9.064], [0.205, 0.688, 0.686], [8.931, 3.633, 3.719], [7.421, 10.116, 0.597], [0.262, 9.505, 2.206], [2.811, 10.228, 7.824], [1.666, 3.287, 6.04], [0.659, 9.141, 10.4], [7.654, 6.255, 7.62]], "O": [[3.287, 1.859, 4.173], [9.711, 4.195, 6.353], [0.852, 7.229, 1.282], [3.83, 5.882, 1.981], [4.601, 1.272, 8.292], [10.159, 5.577, 10.552], [1.524, 6.171, 6.175], [4.512, 3.101, 5.857], [8.313, 7.25, 0.146], [0.09, 4.591, 8.319], [10.568, 1.973, 5.01], [0.0, 4.837, 4.351], [5.0, 10.378, 1.694], [8.08, 1.153, 4.898], [5.834, 7.631, 0.933], [3.423, 8.405, 1.609], [2.265, 1.428, 9.545], [11.041, 10.401, 7.721], [5.141, 5.615, 5.807], [6.656, 1.386, 2.065]], "Si": [[5.031, 7.177, 5.247], [7.985, 3.096, 10.315], [10.353, 8.649, 5.265], [9.011, 6.814, 3.339], [1.404, 10.168, 6.851], [2.13, 7.572, 5.389], [2.448, 5.691, 2.954], [7.964, 7.125, 6.188], [0.629, 7.915, 2.766], [1.299, 4.822, 5.288], [5.319, 2.643, 9.115], [10.025, 0.48, 8.257], [1.133, 3.658, 1.148], [8.565, 4.481, 5.162], [8.42, 10.869, 4.002], [0.616, 1.929, 6.171], [7.456, 4.597, 7.781], [0.498, 5.141, 9.784], [7.821, 0.503, 10.394], [3.11, 3.206, 5.039], [9.236, 2.069, 4.135], [1.099, 7.631, 10.81], [10.446, 4.438, 2.829], [9.984, 3.573, 7.82], [8.84, 5.643, 0.514], [9.944, 1.631, 1.223], [2.649, 2.788, 10.469], [7.383, 8.289, 1.015], [2.343, 0.5, 4.271], [0.834, 10.131, 0.66], [5.641, 4.135, 6.331], [3.502, 9.969, 2.156], [6.493, 10.887, 1.945], [1.676, 1.07, 1.579], [3.178, 0.552, 8.582], [4.592, 7.36, 1.993], [6.711, 8.425, 3.826], [10.834, 10.813, 3.192]]}}, "run_times": ["melt and quench on the learned potential PET-MAD-S 1.6 (with VASP's single points, to correct its pressure), 6 runs (98 to 102 atoms): 5,511 to 6,148 s each on 4 vCPUs (AMD EPYC).", "r²SCAN+rVV10 relaxation in VASP, 6 runs (98 to 102 atoms): 179 to 630 s each on 16 vCPUs (AMD EPYC, Intel Xeon).", "r²SCAN response to a field in VASP, 4 runs (98 to 102 atoms): 808 to 1,533 s each on 16 vCPUs (AMD EPYC, Intel Xeon).", "r²SCAN+rVV10 force constants in VASP, 4 runs (98 to 102 atoms): 393 to 874 s each on 16 vCPUs (AMD EPYC).", "r²SCAN+rVV10 elastic constants in VASP, with no result: 654 s on 16 vCPUs (Intel Xeon).", "HSE06 levels in VASP, 4 runs (98 to 102 atoms): 95 to 146 s each on 16 vCPUs (AMD EPYC, Intel Xeon).", "r²SCAN optical spectrum in VASP, 4 runs (98 to 102 atoms): 429 to 741 s each on 16 vCPUs (AMD EPYC, Intel Xeon).", "r²SCAN+rVV10 elastic constants in VASP, 5 runs (98 to 102 atoms): 693 to 1,028 s each on 16 vCPUs (AMD EPYC, Intel Xeon)."]}